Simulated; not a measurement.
{"step": "SiN(C(CH3)(NCH(CH3)2))(CH(CH3)2)* → iPr-amd* + Si*", "abbreviations": {"iPr-amd": "N,N'-diisopropylacetamidinate, C8H17N2"}, "face": "NiSi(111)", "about": "Part of a network of reactions for the thermal atomic layer deposition of NiSi on itself. The slab was cut from the crystal at rev-vdW-DF2's lattice (a = 5.156, b = 3.364, c = 5.600 Å), and is 8.2 Å thick, with its lowest 57% of atoms held and Ni and Si outermost. In rev-vdW-DF2 it had the lowest surface energy, by only 1 to 3%, of 39 endings of 9 low-index faces that aren't polar, each in its smallest cell, at chemical potentials midway between those of the film's equilibria with its two neighbouring solids. In rev-vdW-DF2's tests of this slab with Cl, CO and an adatom, a finer k-mesh than the energies' moved an energy of adsorption by up to 0.01 eV (0.8%), a wider cell (where the site was the same) by 0.009 eV (0.7%), and more held layers by 0.03 eV (2.3%), where the percentages are of those energies' mean size.", "method": "Plane-wave PAW DFT in our DFT code. rev-vdW-DF2 made the structures and vibrations, from starts that learned potentials proposed, and r²SCAN+rVV10, optB88-vdW and RPBE are single points on those structures. optB88-vdW is close kin to rev-vdW-DF2, so their agreement shows little, and RPBE has no dispersion, so it binds large fragments too weakly. A star marks what is adsorbed. Each fragment is alone in its cell on a clean face, where a film that grows is crowded and rough. Energies are electronic, with no zero-point energy unless they say so. The slab is Ni56Si64, with its lowest 68 atoms held, in a cell of 1.54 nm² by 27.5 Å, with a dipole correction. Its k-mesh is 2×2 shifted for structures and 3×3 shifted for energies, which are extrapolated from a Gaussian smearing of 0.2 eV. Each energy had a search for lower electronic states. rev-vdW-DF2's also tested for a magnet, and the other methods have spin only where it found one. Wavenumbers are with the slab held still, so by the reduced mass the stretch of a bond to one of its atoms is too low, by up to about half where that atom is much the lighter. Reactants and products are each at their lowest found, and apart, from runs that aren't among those timed here. Atoms count as bonded within 1.22 times the sum of their covalent radii plus 0.1 Å, and hollows of different stacking aren't told apart.", "search": "The learned potential PET-MAD began 18 scans and 40 guesses with the bonds half made, and refined the lowest, which it also tried at 24 other places. Another learned potential climbed from 32 copies of the lowest tops. DFT tried 2 of the lowest paths, and a lower one may exist. Moves between sites and conformers are taken to be faster than the step. One calculator jumped between all these structures, which is the likely cause of any warning on its trajectory's energy.", "known_errors": ["Against 15 barriers of small molecules on Ru, Rh, Ir and NiAl, derived from measurements (three are those of functionals that match molecular beams, one of them RPBE), the mean absolute error was 0.41 eV (46% of the mean size) in rev-vdW-DF2, 0.50 (55%) in r²SCAN+rVV10, 0.35 (39%) in optB88-vdW and 0.16 (18%) in RPBE. On average rev-vdW-DF2 put the 7 from the gas 0.56 eV (77%) too low, the 5 splittings on the surface 0.29 eV (31%) too low and the 3 recombinations 0.28 eV (22%) too high. In rev-vdW-DF2, 29 differences between them of over 0.2 eV (0.87 on average) were 58% off, and 86% had the right sign. So rev-vdW-DF2 missed our pass mark (0.2 eV and 25%, with differences under 50% off and 85% right in sign). RPBE met it. Trends between faces are barely tested. No measured case had a halogen, a precursor or a large ligand, or was on Mo or a silicide.", "A random 162 steps were searched again on PET-MAD alone, about three times as hard and from another seed. In rev-vdW-DF2 its top was over 0.1 eV lower (about 14% of a typical barrier) in 24, and that much higher in 11. Only 10 of the lower ones were converged saddles that lead to the products, and those were at most 0.5 eV lower.", "As a test of the program alone, VASP made r²SCAN+rVV10 single points on the same structures for 1099 steps of smaller fragments without spin. Its barriers differed from our DFT code's by a mean 0.004 eV (0.6% of their mean size), and by at most 0.03."], "outcome": "The top is a saddle that was converged on DFT's forces, with a negative curvature along its mode. DFT relaxations from its two sides gave the structures before and after it. Those could stop at 0.05 eV/Å, so either may be a shelf and no true minimum.", "top_above_the_reactants_eV": {"rev-vdW-DF2": 0.88, "r²SCAN+rVV10": 1.0, "optB88-vdW": 0.84, "RPBE": 0.91, "range": "0.16 eV, 18% of their mean size (0.16 eV without RPBE)"}, "reaction_energy_eV": {"rev-vdW-DF2": -0.26, "r²SCAN+rVV10": -0.3, "optB88-vdW": -0.29, "RPBE": 0.1, "range": "0.40 eV, 168% of their mean size (0.04 eV without RPBE)", "signs": "differ, but only by RPBE's"}, "rates": {"about": "By transition-state theory, at kT/h over the highest in free energy of the top and the two sides, with no tunnelling, diffusion or count of equivalent paths. Where two fragments meet, a constant is per site, and is to be multiplied by both coverages. The adsorbate's atoms vibrate harmonically on a rigid slab, with imaginary modes and those under 50 cm⁻¹ raised to that, which understates the entropy of what is loosely bound.", "°C": [200, 300, 400], "forward": {"rev-vdW-DF2_zero_point_change_to_the_top_eV": -0.06, "rev-vdW-DF2_prefactor_over_the_top_at_300_°C_per_s": "4.8e+12", "log10_rate_constant_per_s": {"rev-vdW-DF2": [4.0, 5.5, 6.6], "r²SCAN+rVV10": [2.6, 4.4, 5.7], "optB88-vdW": [4.4, 5.9, 6.9], "RPBE": [3.6, 5.2, 6.4], "range": [1.8, 1.5, 1.2], "range_without_RPBE": [1.8, 1.5, 1.2]}}, "backward": {"rev-vdW-DF2_zero_point_change_to_the_top_eV": 0.01, "rev-vdW-DF2_prefactor_over_the_top_at_300_°C_per_s": "1.9e+13", "log10_rate_constant_per_s": {"rev-vdW-DF2": [1.0, 3.2, 4.7], "r²SCAN+rVV10": [-0.8, 1.7, 3.4], "optB88-vdW": [1.0, 3.2, 4.7], "RPBE": [4.5, 6.0, 7.1], "range": [5.3, 4.3, 3.7], "range_without_RPBE": [1.8, 1.5, 1.3]}}}, "in_rev-vdW-DF2": {"apart": {"SiN(C(CH3)(NCH(CH3)2))(CH(CH3)2)*": "N to 1 Si; Si to 3 Ni and 3 Si", "iPr-amd*": "C to 1 Si; N to 1 Si (×2)", "Si*": "Si to 2 Ni and 3 Si"}, "along_the_path": {"before": {"eV_against_the_top_on_the_structures_mesh": -0.53, "parting_N17–Si18_Å": 1.86, "bonded": "N to 1 Si; Si to 1 Ni and 3 Si"}, "top": {"eV_against_the_top_on_the_structures_mesh": 0.0, "parting_N17–Si18_Å": 2.61, "bonded": "N to 1 Si; Si to 2 Ni and 3 Si"}, "after": {"eV_against_the_top_on_the_structures_mesh": -0.07, "parting_N17–Si18_Å": 3.31, "bonded": "N to 1 Si; Si to 3 Ni and 3 Si"}}, "at_the_top": {"bonds_to_the_slab_Å": {"N6–Si(s)": [1.81], "Si18–Si(s)": [2.37, 2.41, 2.46], "Si18–Ni(s)": [2.51, 2.57]}, "own_bonds_Å": {"C1–C5": 1.52, "C5–N6": 1.39, "N6–C7": 1.5, "C7–C9": 1.53, "C7–C13": 1.53, "C5–N17": 1.32, "N17–C19": 1.48, "C19–C21": 1.52, "C19–C25": 1.53}, "bader_charge_e": -0.55, "bader_charges_e": {"C1": 0.02, "C5": 0.99, "N6": -1.38, "C7": 0.3, "C9": 0.01, "C13": 0.02, "N17": -1.09, "Si18": 0.18, "C19": 0.34, "C21": 0.01, "C25": 0.02}, "work_function_eV": {"clean": 4.92, "with_it": 3.95}, "d_band_centre_of_the_bonded_atoms_when_clean_eV": -2.1, "largest_move_of_a_slab_atom_Å": 0.28, "wavenumbers_cm-1": "41i 44 49 61 105 107 121 134 151 166 172 188 201 209 240 258 285 298 314 323 346 390 414 437 468 488 506 576 672 789 811 866 901 902 908 930 935 981 1003 1018 1093 1108 1111 1120 1153 1164 1251 1268 1283 1340 1344 1351 1352 1365 1370 1391 1419 1421 1424 1427 1435 1440 1444 1446 1449 1463 1469 2810 2925 2930 2932 2936 2943 2967 2989 2994 2999 3004 3012 3012 3013 3021 3024 3163", "structure_Å": "C1 0.00 0.00 4.22; H2 -0.48 -0.73 4.89; H3 -0.47 0.97 4.38; H4 1.05 0.09 4.52; C5 -0.09 -0.47 2.78; N6 -0.72 0.38 1.88; C7 -1.57 1.52 2.33; H8 -2.03 1.87 1.38; C9 -0.82 2.77 2.83; H10 -1.47 3.65 2.67; H11 0.10 2.92 2.25; H12 -0.57 2.75 3.90; C13 -2.77 1.11 3.20; H14 -2.50 0.88 4.24; H15 -3.50 1.93 3.21; H16 -3.26 0.23 2.76; N17 0.44 -1.62 2.42; Si18 -0.35 -3.34 0.63; C19 1.33 -2.27 3.42; H20 0.94 -2.09 4.43; C21 1.41 -3.78 3.26; H22 2.04 -4.19 4.07; H23 0.42 -4.25 3.32; H24 1.88 -4.07 2.31; C25 2.74 -1.67 3.33; H26 2.73 -0.57 3.37; H27 3.37 -2.04 4.15; H28 3.22 -1.96 2.38; Si(s) -0.57 0.36 0.08; Ni(s) 1.19 -3.80 -1.37; Si(s) 0.60 -1.63 -0.71; Si(s) -2.52 -3.96 -0.22; Ni(s) -1.91 -1.61 -0.32; Si(s) 0.52 -5.58 0.12"}}, "notes": ["Whatever has over nine atoms other than H is in a wider cell than the rest. Each energy is taken against its own cell's clean slab."], "run_times": ["a search for a fragment's poses with the learned potential PET-MAD (148 atoms): 2,336 s on 16 vCPUs (Intel Xeon).", "a search for a step's saddles with the learned potential PET-MAD (148 atoms): 1,650 s on 16 vCPUs (Intel Xeon).", "rev-vdW-DF2 search for a saddle and its ends in our DFT code, with the learned potential PET-MAD choosing the steps (148 atoms): 2,761 s on 16 vCPUs (Intel Xeon).", "rev-vdW-DF2 relaxation of a slab in our DFT code (120 atoms): 55 s on 16 vCPUs (AMD EPYC).", "rev-vdW-DF2 single point on a slab in our DFT code, with a search for lower electronic states, 3 runs (120 to 148 atoms): 36 to 1,015 s each on 16 vCPUs (AMD EPYC, Intel Xeon).", "r²SCAN+rVV10 single point on a slab in our DFT code, with a search for lower electronic states, 2 runs (120 to 148 atoms): 214 to 917 s each on 16 vCPUs (AMD EPYC, Intel Xeon).", "optB88-vdW single point on a slab in our DFT code, with a search for lower electronic states, 2 runs (120 to 148 atoms): 69 to 99 s each on 16 vCPUs (AMD EPYC).", "RPBE single point on a slab in our DFT code, with a search for lower electronic states, 2 runs (120 to 148 atoms): 54 to 124 s each on 16 vCPUs (AMD EPYC).", "searches for saddles and their ends with a learned potential, and not DFT (148 atoms): 59 s on one shared H100.", "rev-vdW-DF2 force constants of an adsorbate by finite differences in our DFT code, 5 runs (148 atoms): 972 to 4,738 s each on 16 vCPUs (AMD EPYC, Intel Xeon)."]}